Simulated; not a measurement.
{"formula": "CaHf4S8", "space_group": "R-3m", "property": "relaxed structure and formation energy", "method": {"name": "r²SCAN", "program": "dft", "known_error": "On compounds other than oxides and halides in our tests, it missed measured formation enthalpies by 0.06 eV per atom and volumes by 1.6% on average. Its competing phases and elements may have used any of our builds. Put on one zero, their energies agreed within 0.13 meV per atom in nine of ten, but about one magnetic run in fifty ended in another state."}, "notes": ["A learned potential took the relaxation's first steps, and DFT finished it. No distortion of lower symmetry was looked for, except any that an order of spins or orbitals brings, so the crystal may be unstable against one.", "The values with spin–orbit coupling rest on a further run, with no atom moved. All the others leave it out.", "The hull is built from a list of measured and predicted phases of these elements, in the same method. Most of those were relaxed by a learned potential and then loosely by DFT, which in a few left the potential's cell as it was.", "In our tests the cohesive energies of 22 transition metals missed by 0.4 eV per atom on average, and a compound carries its elements' errors in proportion.", "The states at the Fermi level are averaged over about 0.1 eV.", "A label such as Hf1 counts that element's sites, in the structure's order.", "The formation energy is relative to fcc Ca, hcp Hf and orthorhombic S₈.", "Our list of phases has no other structure of this formula, so none was compared."], "values": {"formation_energy_eV_per_atom": -1.904, "energy_above_hull_meV_per_atom": 0, "cohesive_energy_eV_per_atom": 5.84, "band_gap_eV": 0.0, "states_at_fermi_level_per_eV_per_atom": 0.31, "unenhanced_sommerfeld_coefficient_mJ_per_K2_per_mol_of_atoms": 0.74, "density_g_per_cm3": 5.58, "volume_Å3_per_atom": 23.11, "magnetic_order": "none", "formation_energy_with_spin_orbit_eV_per_atom": -1.9, "band_gap_with_spin_orbit_eV": 0.0, "states_at_fermi_level_with_spin_orbit_per_eV_per_atom": 0.32, "dimensions_of_bonding": 3, "is_polar": false, "nearest_neighbours_Å": {"Hf–S": 2.54, "Ca–S": 2.79}, "neighbours": {"Ca": "6 S at 2.79 Å [CaS₆ octahedron, angles 82 to 98°]", "Hf1": "6 S at 2.55 Å [HfS₆ octahedron]", "Hf2": "6 S (2 at 2.54 and 4 at 2.57 Å) [HfS₆ octahedron]", "S1": "3 Hf at 2.54 Å", "S2": "3 Hf (1 at 2.55 and 2 at 2.57 Å) and 1 Ca at 2.79 Å"}, "shortest_distances_of_other_pairs_Å": {"Hf–Hf": 3.61, "Ca–Hf": 3.92}, "lowest_mixture_of_other_formulas": [{"formula": "Hf5S8", "space_group": "R-3m", "share_of_atoms": 0.5, "formation_energy_eV_per_atom": -1.776, "structure_is_by_analogy": true}, {"formula": "HfS2", "space_group": "P-3m1", "share_of_atoms": 0.308, "formation_energy_eV_per_atom": -1.804, "structure_is_from": "the Materials Project"}, {"formula": "Ca6HfS8", "space_group": "Fm-3m", "share_of_atoms": 0.192, "formation_energy_eV_per_atom": -2.338, "structure_is_by_analogy": true}], "energy_above_that_mixture_meV_per_atom": -10}, "structure": {"cell": {"a": 7.223, "c": 19.947}, "sites": [["Ca", "3a", 0, 0, 0], ["Hf", "3b", 0, 0, 0.5], ["Hf", "9d", 0.5, 0, 0.5], ["S", "6c", 0, 0, 0.2396], ["S", "18h", 0.1651, 0.8349, 0.5749]], "relaxed_in": "r²SCAN", "before_relaxation": {"source": "a calculated one from the Alexandria database", "space_group": "R-3m", "cell": {"a": 7.217, "c": 20.261}, "sites": [["Ca", "3a", 0, 0, 0], ["Hf", "3b", 0, 0, 0.5], ["Hf", "9d", 0.5, 0, 0.5], ["S", "6c", 0, 0, 0.2389], ["S", "18h", 0.1652, 0.8348, 0.5745]]}}, "notes_on_the_results": {"notes": ["Through its 6 S, Ca shares edges with 6 Hf, and corners with 6 Hf. Through its 6 S, Hf1 shares edges with 6 Hf, and corners with 6 Ca. Through its 6 S, Hf2 shares edges with 2 Ca and 6 Hf.", "The relaxed crystal is itself among the listed phases, one built by analogy with a form of CaTi₄S₈.", "No lower state came from starting with parallel or opposed spins."]}, "run_times": {"relaxation_and_ground_state": ["The learned potential PET-MAD, first guess at the structure, which DFT may not use (13 atoms): 13 s on 4 vCPUs (AMD EPYC).", "r²SCAN single point, 8 runs (13 atoms): from 12 s (5×5×5 k-mesh, light settings) to 28 s (7×7×7 k-mesh) on 4 vCPUs (AMD EPYC), summing to 2.6 min.", "r²SCAN single point, 4 runs (spin-polarised, light settings): from 11 s (26 atoms, 64 k-points) to 16 s (13 atoms, 5×5×5 k-mesh) on 16 vCPUs (AMD EPYC), summing to 54 s.", "r²SCAN relaxation (13 atoms, 5×5×5 k-mesh, 4 steps): 9 s on 16 vCPUs (AMD EPYC).", "r²SCAN single point with band energies (13 atoms, 196 k-points, bands at 101 k-points): 21 s on 16 vCPUs (AMD EPYC).", "r²SCAN single point with density of states (13 atoms, 4×4×4 k-mesh, 8×8×8 k-mesh for the density of states): 12 s on 16 vCPUs (AMD EPYC).", "r²SCAN+SOC single point with density of states (13 atoms, 4×4×4 k-mesh, 8×8×8 k-mesh for the density of states): 32 s on 16 vCPUs (AMD EPYC).", "Together these used 46 vCPU-minutes."]}}